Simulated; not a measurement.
{"film": "amorphous In–Ga–Zn oxide (In:Ga:Zn = 1:3:2)", "defect": "one added H", "series": "Added H atoms in amorphous In–Ga–Zn oxide (In:Ga:Zn = 1:3:2), from site to site", "method": "Plane-wave PAW DFT in our DFT code, at the one k-point (¼, ¼, ¼) and at the film's own fixed lattice. r²SCAN found the structures, with the middle of a smooth cutoff at 330 eV in the searches and then at 540 eV. HSE06, DD-PBE0 and HISS are single points at those structures, at 510 eV. DD-PBE0 has 1/ε∞ = 0.294 of exact exchange, by the film's calculated ε∞, and HISS is a double range-separated hybrid. An even number of electrons was relaxed without spin, and then tested for a lower magnetic state in r²SCAN, but in the hybrids only at saddles with a narrow gap. \"HSE06, relaxed\" is no single point, but has each structure converged again in HSE06. At each charge DFT relaxed starting structures about the site, and for a full shell that stayed there a learned potential proposed more. The lowest form at the site was taken, which needn't be the lowest in the cell. Where hops were searched, it then settled, step by step, into any lower minimum that it reaches with its electrons kept, either over less than 0.2 eV or, if that minimum is no hop away, by a way no higher than its lowest hop. Values are for the settled form unless they say otherwise. H was searched throughout one sphere, of radius 3.5 Å about an O, so its forms lie at different places. At +1 it's a hydroxyl. At −1 it was searched as H⁻ on metal, and separately as a hydroxyl beside two electrons that metals trap within 4.2 Å of the H, and a level takes the lower of those in each method unless it says otherwise. That second search mostly began by drawing two metals together as the O between them made way. It had no learned potential, hops or settling, so how fast its form arises is unknown, and charge 0 wasn't started from it. A hop moves an O or H by over 1.5 Å to another site, or changes what an H is bonded to. It keeps any trapped electrons at every minimum and saddle on its way, and in r²SCAN has a barrier back of at least 0.15 eV. Its barrier is r²SCAN's highest saddle over the start, with no zero-point energy or correction for images. Where it has several, those within 0.1 eV of that one were tested too, and some lower ones, as where its prefactor is large. Its rate adds the waiting time over any of them that lengthens the wait by a quarter or more in some method. An untested one may still be the slowest. A rate is along that one way, and counts no time in any minimum but the start. A hop's end may fall further. A single hop may be undone, so these aren't the activation energies of diffusion. Climbing-image nudged elastic bands (NEBs) ran towards the likeliest neighbouring minima. A saddle was sought at each hump, and any that converged was relaxed down both sides, until saddles, or NEBs with no hump, joined the two ends, or a few rounds had run. The lowest hops found are given, with each sort of end in turn. Rates are from harmonic transition-state theory with quantum modes and no thermal expansion, times Skodje and Truhlar's tunnelling factor for a parabolic barrier. A prefactor is one saddle's rate divided by exp(−barrier/kT), so it includes the zero-point energy, which the barrier leaves out. Every method's rate has r²SCAN's prefactor, in which any other mode within 15 cm⁻¹ of zero counts as 15. The modes are the whole cell's, at the lower cutoff. Structures and charges are r²SCAN's. In, Ga and Zn count as bonded to O within 2.65, 2.35 and 2.5 Å, and to H within 2.45, 2.2 and 2.25. A bond to O is broken or made if it passes that by 0.15 Å on both sides. Coordinates are in Å from the O, the vacant site, the H or the middle of two H.", "film's_making": "The film is modelled by 8 cubic, periodic and stoichiometric cells of 168 atoms, with no surface and no hydrogen of their own. A learned potential cooled each from a melt, at 10 K/ps from 1,900 to 700 K, at no pressure. r²SCAN relaxed the cells to zero pressure, though a cube keeps a shear stress of about 1 GPa, and aged them: it put a vacancy (neutral, and +2) or a proton at each O, or a hydride beside each metal atom, relaxed, undid that and relaxed again, and kept any form that was over 0.04 eV lower with no O–O or metal–metal bond. A wider search can still find lower ones. A sputtered or ALD film isn't made so, and its structure may differ.", "known_errors": "At 34 sites r²SCAN's search was repeated with twice the effort and another seed. Of their 50 lowest barriers, 37 stayed within 0.05 eV. The rest moved by a median of 24%, and three several-fold, mostly as the defect began in another form. At the full cutoff and with opposite finite differences, 12 hops' r²SCAN prefactors moved by 0.08 of a decade (root mean square; 20%), but the harmonic approximation itself wasn't tested. Converged again in cells eight times as large, in r²SCAN at the lower cutoff, 61 barriers moved by 0.10 eV (root mean square; 12% of their mean), and most where the defect rearranges the film widely. Nine more had saddles whose filled level lay over r²SCAN's conduction edge or within 0.3 eV of it, and at least four of those ionised. Even with their electrons kept at the defect, the nine fell by 25% on average (17% in HSE06 at those structures), and two by over 75%. At the same structures, 31 r²SCAN barriers differed in VASP by 0.05 eV (root mean square; 6%). Against the RPA at the same structures, 36 barriers of defects with H were on average 12% lower in r²SCAN, and 7 to 8% in HSE06 and DD-PBE0, while HISS's scattered by 12%. For 24 of bare vacancies, the root mean square difference was 5% in HSE06 and DD-PBE0, 10% in r²SCAN and 14% in HISS. ", "lab_check": "We found no measurement of single hops in a film, or of H⁻'s, so only H⁺'s long-range diffusion was tested. For H⁺ in crystalline In₂O₃, HSE06's diffusivity at 450 °C was 6 times the measured one, within our bar of 30 times, but its activation energy was 44% (0.21 eV) too high, which misses our bar of 25%. In amorphous InGaZnO₄, HSE06's diffusivity (a geometric mean of eight cells) was off from four measured ones by a factor of 12 (from the logarithms' root mean square), within the bar of 30, being about 12 times too low at 100 °C and 19 times too high at 400. Its activation energy was 54% (0.44 eV) over the slope through those four, which misses the bar of 25%, and the other methods' were 46 to 68% over. The search was widened after the first comparison, in which HSE06 had a factor of 14 and 61%. The four are from one study, by way of a later paper's figure, of films rich in H whose ratio we took to be 1:1:1, and don't lie on one line: deuterium's slope up to 200 °C is 0.89 eV, and H's from 300 °C is 1.29. In crystalline ZnO, where we set no bar as measured slopes disagree, HSE06's diffusivity at 300 °C was about 85 times two measured ones, which traps may lower. Models of films' anneals and transistors' drift that were built on like calculations have missed their tests against measurements.", "cell": {"atoms": "In12 Ga36 Zn24 O96", "side_Å": 12.81, "film's_density_g/cm³": 5.48}, "site": "cell 2, site 167, an O that was chosen at random, apart from its cell's others", "charges": [{"charge": "+1", "start": {"hydrogen_is": "a hydroxyl", "hydrogen": [{"nearest_O_Å": 1.013, "next_O_Å": 1.62, "between_those_O_Å": 2.64, "nearest_O's_metals": "Ga at 1.97 Å (4 O), Zn at 2.00 Å (4 O), Zn at 2.08 Å (4 O)", "Bader_charge_e": 0.63}]}, "search": "31 relaxations at neighbouring places, 73 NEBs and 90 saddles, after pooling with another search in this cell", "hops": [{"hop": "the proton moves to another O", "saddles_on_the_way": 2, "H_moves_Å": [1.74], "film's_change": {"furthest_move": "Zn by 1.18 Å", "move_over_0.5_Å": "1 Zn and 1 O", "bonds_broken": "2 Zn–O", "bonds_made": "1 Zn–O"}, "saddle": {"its_unstable_mode_moves_most": "H", "hydrogen": [{"nearest_O_Å": 1.206, "next_O_Å": 1.26, "between_those_O_Å": 2.46, "nearest_O's_metals": "Ga at 1.92 Å (4 O), Zn at 1.99 Å (4 O), Zn at 2.00 Å (4 O)", "Bader_charge_e": 0.63}], "atoms_within_3.5_Å_of_the_moving_H_xyz": "H 0.00 0.00 0.00; O -0.63 -0.64 0.81; O 0.62 0.80 -0.74; O -0.78 -1.19 -1.88; Ga 0.89 -0.47 -2.24; Zn 0.59 -0.50 2.39; Zn -2.43 0.21 0.80; In -0.94 2.32 -1.14; Ga -0.65 -2.53 1.13; O -2.14 2.14 0.63; In 2.19 2.19 0.19; O 0.05 1.29 2.93; O 0.86 -3.17 0.34; O 2.49 -1.28 -1.75; O 0.35 3.36 0.36; O 2.38 -1.27 2.19", "imaginary_wavenumber_cm⁻¹": 859}, "end": {"hydrogen_is": "a hydroxyl", "hydrogen": [{"nearest_O_Å": 1.006, "next_O_Å": 1.7, "between_those_O_Å": 2.7, "nearest_O's_metals": "Ga at 2.09 Å (5 O), In at 2.25 Å (6 O), In at 2.34 Å (5 O)", "Bader_charge_e": 0.63}]}, "end_over_the_start_eV": {"r²SCAN": 0.7, "HSE06": 0.68, "DD-PBE0": 0.64, "HISS": 0.57, "HSE06, relaxed": 0.68}, "barrier_eV": {"r²SCAN": 0.87, "HSE06": 0.87, "DD-PBE0": 0.84, "HISS": 0.79, "HSE06, relaxed": 0.87}, "barrier's_range_across_methods": {"eV": 0.08, "percent_of_their_mean": 9}, "repeats": [{"method": "Exact exchange with RPA correlation in our DFT code, on r²SCAN's orbitals, with a screening cutoff of 200 eV and at the same k-point and structures. The program warns of so coarse a mesh, but in one InGaZnO₄ cell a 2×2×2 one moved a level and two barriers by under 0.01 eV (about 1% of a barrier).", "barrier_eV": 0.97}], "zero-point_change_eV": -0.05, "rates": {"100 °C": {"prefactor_THz": 24.0, "log10_of_the_rate_per_second": {"r²SCAN": 1.7, "HSE06": 1.7, "DD-PBE0": 2.0, "HISS": 2.7, "HSE06, relaxed": 1.6}, "range_in_decades": 1.0, "H's_rate_over_D's": 3.9}, "250 °C": {"prefactor_THz": 11.0, "log10_of_the_rate_per_second": {"r²SCAN": 4.7, "HSE06": 4.7, "DD-PBE0": 4.9, "HISS": 5.4, "HSE06, relaxed": 4.7}, "range_in_decades": 0.7, "H's_rate_over_D's": 2.6}, "400 °C": {"prefactor_THz": 7.4, "log10_of_the_rate_per_second": {"r²SCAN": 6.4, "HSE06": 6.4, "DD-PBE0": 6.5, "HISS": 6.9, "HSE06, relaxed": 6.4}, "range_in_decades": 0.6, "H's_rate_over_D's": 2.1}}}, {"hop": "the proton moves to another O", "saddles_on_the_way": 1, "at_the_highest": "H turns on its O", "H_moves_Å": [2.8], "film's_change": {"furthest_move": "Zn by 0.65 Å", "move_over_0.5_Å": "1 Zn", "bonds_made": "1 Zn–O"}, "saddle": {"its_unstable_mode_moves_most": "H", "hydrogen": [{"nearest_O_Å": 0.962, "next_O_Å": 2.17, "between_those_O_Å": 2.73, "nearest_O's_metals": "Ga at 1.90 Å (4 O), Zn at 1.95 Å (4 O)", "Bader_charge_e": 0.57}], "atoms_within_3.5_Å_of_the_moving_H_xyz": "H 0.00 0.00 0.00; O 0.83 -0.23 0.43; O -1.49 0.95 1.26; Zn -1.34 1.61 -0.82; Ga 1.10 -2.11 0.40; O -2.13 -0.15 -1.27; Zn 2.41 0.84 0.02; Zn 0.11 1.50 2.24; O -0.47 -2.76 -0.25; Ga -2.04 -1.86 -0.57; O 0.93 -0.15 -2.94; O 1.82 2.23 1.43; O -0.43 3.27 -0.57; O 2.50 -2.26 -0.78; O 1.67 -2.15 2.13", "imaginary_wavenumber_cm⁻¹": 341}, "end": {"hydrogen_is": "a hydroxyl", "hydrogen": [{"nearest_O_Å": 0.989, "next_O_Å": 1.68, "between_those_O_Å": 2.63, "nearest_O's_metals": "Ga at 1.91 Å (4 O), Zn at 1.96 Å (4 O)", "Bader_charge_e": 0.6}]}, "end_over_the_start_eV": {"r²SCAN": 0.81, "HSE06": 0.88, "DD-PBE0": 0.9, "HISS": 0.98, "HSE06, relaxed": 0.87}, "barrier_eV": {"r²SCAN": 1.02, "HSE06": 1.1, "DD-PBE0": 1.11, "HISS": 1.19, "HSE06, relaxed": 1.1}, "barrier's_range_across_methods": {"eV": 0.17, "percent_of_their_mean": 15}, "zero-point_change_eV": -0.04, "rates": {"100 °C": {"prefactor_THz": 59.0, "log10_of_the_rate_per_second": {"r²SCAN": 0.0, "HSE06": -1.0, "DD-PBE0": -1.2, "HISS": -2.3, "HSE06, relaxed": -1.1}, "range_in_decades": 2.3, "H's_rate_over_D's": 1.2}, "250 °C": {"prefactor_THz": 59.0, "log10_of_the_rate_per_second": {"r²SCAN": 4.0, "HSE06": 3.2, "DD-PBE0": 3.1, "HISS": 2.3, "HSE06, relaxed": 3.2}, "range_in_decades": 1.6, "H's_rate_over_D's": 1.2}, "400 °C": {"prefactor_THz": 63.0, "log10_of_the_rate_per_second": {"r²SCAN": 6.2, "HSE06": 5.6, "DD-PBE0": 5.5, "HISS": 4.9, "HSE06, relaxed": 5.6}, "range_in_decades": 1.3, "H's_rate_over_D's": 1.2}}}, {"hop": "the proton moves to another O", "saddles_on_the_way": 1, "H_moves_Å": [2.11], "film's_change": {"furthest_move": "Zn by 0.53 Å", "move_over_0.5_Å": "1 Zn", "bonds_broken": "1 Zn–O", "bonds_made": "1 Zn–O"}, "saddle": {"its_unstable_mode_moves_most": "H", "hydrogen": [{"nearest_O_Å": 1.251, "next_O_Å": 1.25, "between_those_O_Å": 2.5, "nearest_O's_metals": "Ga at 1.88 Å (4 O), Ga at 1.91 Å (4 O)", "Bader_charge_e": 0.61}], "atoms_within_3.5_Å_of_the_moving_H_xyz": "H 0.00 0.00 0.00; O 0.53 -0.77 0.83; O -0.56 0.64 -0.92; Zn -0.74 -1.09 -1.88; Ga 0.96 1.68 -1.44; Ga -0.86 -0.73 2.15; O -1.15 1.09 2.11; Zn 0.54 1.93 1.91; O 2.48 0.71 -1.13; Ga 2.20 -0.75 1.69; O 0.70 2.87 0.08; O 0.79 -0.56 -2.91; O -2.29 -1.68 1.54; O -1.10 -2.86 -1.13; Zn -2.25 1.44 -1.99; Zn 0.75 -3.26 -0.56; Ga 2.46 -0.74 -2.27; O 2.12 0.88 2.60", "imaginary_wavenumber_cm⁻¹": 1153}, "end": {"hydrogen_is": "a hydroxyl", "hydrogen": [{"nearest_O_Å": 0.975, "next_O_Å": 2.3, "between_those_O_Å": 3.03, "nearest_O's_metals": "Ga at 1.90 Å (4 O), Ga at 1.97 Å (4 O)", "Bader_charge_e": 0.6}]}, "end_over_the_start_eV": {"r²SCAN": 0.8, "HSE06": 0.83, "DD-PBE0": 0.83, "HISS": 0.83, "HSE06, relaxed": 0.84}, "barrier_eV": {"r²SCAN": 1.23, "HSE06": 1.3, "DD-PBE0": 1.34, "HISS": 1.45, "HSE06, relaxed": 1.31}, "barrier's_range_across_methods": {"eV": 0.22, "percent_of_their_mean": 17}, "zero-point_change_eV": -0.15, "rates": {"100 °C": {"prefactor_THz": 1600.0, "log10_of_the_rate_per_second": {"r²SCAN": -1.4, "HSE06": -2.4, "DD-PBE0": -2.9, "HISS": -4.4, "HSE06, relaxed": -2.5}, "range_in_decades": 3.0, "H's_rate_over_D's": 5.7}, "250 °C": {"prefactor_THz": 340.0, "log10_of_the_rate_per_second": {"r²SCAN": 2.7, "HSE06": 2.0, "DD-PBE0": 1.6, "HISS": 0.6, "HSE06, relaxed": 1.9}, "range_in_decades": 2.1, "H's_rate_over_D's": 3.1}, "400 °C": {"prefactor_THz": 170.0, "log10_of_the_rate_per_second": {"r²SCAN": 5.0, "HSE06": 4.5, "DD-PBE0": 4.2, "HISS": 3.4, "HSE06, relaxed": 4.4}, "range_in_decades": 1.7, "H's_rate_over_D's": 2.3}}}], "notes": ["It also shifts to and from a neighbouring place, over less than 0.2 eV and with too low a barrier back to count as a hop."]}, {"charge": "−1", "start": {"hydrogen_is": "H on metal", "hydrogen": [{"nearest_O_Å": 2.605, "its_metals": "Ga at 1.60 Å (4 O)", "Bader_charge_e": -0.46}]}, "search": "40 relaxations at neighbouring places, 31 NEBs and 28 saddles, after pooling with another search in this cell", "ionising": "It can give electrons to the conduction band, as it becomes a hydroxyl. In r²SCAN the lowest such way found has its top 1.91 eV over the start. That is only an upper bound, and has no rate, since the band lies well over its true edge at this k-point.", "hops": [{"hop": "H moves among the metals", "saddles_on_the_way": 3, "H_moves_Å": [4.04], "film's_change": {"furthest_move": "O by 1.00 Å", "move_over_0.5_Å": "5 O, 2 Zn and 1 Ga", "bonds_broken": "1 In–O, 2 Ga–O and 5 Zn–O", "bonds_made": "1 In–O, 1 Ga–O and 1 Zn–O"}, "saddle": {"its_unstable_mode_moves_most": "H", "hydrogen": [{"nearest_O_Å": 2.379, "its_metals": "Ga at 1.63 Å (4 O)", "Bader_charge_e": -0.44}], "atoms_within_3.5_Å_of_the_moving_H_xyz": "H 0.00 0.00 0.00; Ga -1.14 0.21 1.15; Zn 0.57 -2.09 0.89; O 0.27 -0.73 2.25; O -2.39 0.44 -0.37; O 0.89 -2.51 -1.12; Zn -2.10 -0.70 -1.96; O -0.49 -0.43 -2.93; Ga 1.01 -1.37 -2.54; O -1.10 1.86 2.18; O 2.70 1.34 0.94; O -2.47 -1.20 1.69; In 1.90 0.57 2.72", "imaginary_wavenumber_cm⁻¹": 117}, "end": {"hydrogen_is": "H on metal", "hydrogen": [{"nearest_O_Å": 2.495, "its_metals": "Zn at 1.66 Å (3 O), Zn at 1.67 Å (3 O)", "Bader_charge_e": -0.45}]}, "end_over_the_start_eV": {"r²SCAN": 1.04, "HSE06": 0.99, "DD-PBE0": 0.95, "HISS": 0.81, "HSE06, relaxed": 0.97}, "barrier_eV": {"r²SCAN": 1.48, "HSE06": 1.45, "DD-PBE0": 1.45, "HISS": 1.41, "HSE06, relaxed": 1.44}, "barrier's_range_across_methods": {"eV": 0.08, "percent_of_their_mean": 5}, "repeats": [{"method": "Exact exchange with RPA correlation in our DFT code, on r²SCAN's orbitals, with a screening cutoff of 200 eV and at the same k-point and structures. The program warns of so coarse a mesh, but in one InGaZnO₄ cell a 2×2×2 one moved a level and two barriers by under 0.01 eV (about 1% of a barrier).", "barrier_eV": 1.51}], "zero-point_change_eV": 0.01, "rates": {"100 °C": {"prefactor_THz": 6.9, "log10_of_the_rate_per_second": {"r²SCAN": -7.2, "HSE06": -6.7, "DD-PBE0": -6.7, "HISS": -6.1, "HSE06, relaxed": -6.6}, "range_in_decades": 1.0, "H's_rate_over_D's": 1.2}, "250 °C": {"prefactor_THz": 8.1, "log10_of_the_rate_per_second": {"r²SCAN": -1.4, "HSE06": -1.0, "DD-PBE0": -1.0, "HISS": -0.6, "HSE06, relaxed": -1.0}, "range_in_decades": 0.7, "H's_rate_over_D's": 1.2}, "400 °C": {"prefactor_THz": 8.7, "log10_of_the_rate_per_second": {"r²SCAN": 1.8, "HSE06": 2.1, "DD-PBE0": 2.1, "HISS": 2.4, "HSE06, relaxed": 2.2}, "range_in_decades": 0.6, "H's_rate_over_D's": 1.1}}}, {"hop": "from H on metal to a hydroxyl", "saddles_on_the_way": 3, "H_moves_Å": [2.1], "film's_change": {"furthest_move": "Ga by 1.26 Å", "move_over_0.5_Å": "4 Ga and 3 O", "bonds_broken": "7 Ga–O and 1 Zn–O", "bonds_made": "1 In–O, 4 Ga–O and 3 Zn–O"}, "saddle": {"its_unstable_mode_moves_most": "H", "hydrogen": [{"nearest_O_Å": 1.436, "next_O_Å": 2.7, "between_those_O_Å": 3.06, "nearest_O's_metals": "Zn at 1.93 Å (4 O), Zn at 2.11 Å (5 O), In at 2.14 Å (6 O)", "its_metals": "Ga at 1.65 Å (3 O)", "Bader_charge_e": 0.01}], "atoms_within_3.5_Å_of_the_moving_H_xyz": "H 0.00 0.00 0.00; O 0.86 -0.29 1.11; Ga -1.38 0.87 -0.24; Zn -0.84 -0.36 2.37; O -1.98 -1.41 1.16; O -1.56 1.52 1.64; O 1.52 1.05 -2.02; O -1.10 2.59 -0.91; In 1.52 -2.32 1.12; Zn 0.83 2.65 -1.26; Ga 2.77 -0.05 -1.38; Zn 2.07 0.51 2.38; O 2.66 -1.70 -0.56; Ga -1.74 -2.75 -0.04; O -3.07 0.32 -1.06; O -0.01 -3.34 -0.05; Zn -0.24 3.04 1.47; Zn 0.19 0.62 -3.33", "imaginary_wavenumber_cm⁻¹": 1023}, "end": {"hydrogen_is": "a hydroxyl", "hydrogen": [{"nearest_O_Å": 0.979, "next_O_Å": 2.56, "between_those_O_Å": 3.38, "nearest_O's_metals": "Zn at 1.99 Å (4 O), Zn at 2.22 Å (5 O), In at 2.22 Å (6 O)", "Bader_charge_e": 0.54}], "trapped_electrons": {"of_the_highest_filled_level": "Ga with 3 O has 33% (and gains 0.98 e)"}}, "end_over_the_start_eV": {"r²SCAN": 0.62, "HSE06": 0.5, "DD-PBE0": 0.5, "HISS": 0.47, "HSE06, relaxed": 0.49}, "barrier_eV": {"r²SCAN": 1.67, "HSE06": 1.65, "DD-PBE0": 1.67, "HISS": 1.62, "HSE06, relaxed": 1.64}, "barrier's_range_across_methods": {"eV": 0.05, "percent_of_their_mean": 3}, "zero-point_change_eV": 0.0, "rates": {"100 °C": {"prefactor_THz": 22.0, "log10_of_the_rate_per_second": {"HSE06": -9.0, "DD-PBE0": -9.2, "HISS": -8.5, "HSE06, relaxed": -8.9}, "range_in_decades": 0.6, "H's_rate_over_D's": 2.7}, "250 °C": {"prefactor_THz": 16.0, "log10_of_the_rate_per_second": {"HSE06": -2.7, "DD-PBE0": -2.9, "HISS": -2.4, "HSE06, relaxed": -2.7}, "range_in_decades": 0.4, "H's_rate_over_D's": 1.9}, "400 °C": {"prefactor_THz": 14.0, "log10_of_the_rate_per_second": {"HSE06": 0.7, "DD-PBE0": 0.7, "HISS": 1.0, "HSE06, relaxed": 0.8}, "range_in_decades": 0.3, "H's_rate_over_D's": 1.7}}, "notes": ["At the saddle, in r²SCAN, the highest filled level lies over the conduction edge or within 0.3 eV of it, so in a larger cell the band may take its electrons.", "At the end, in r²SCAN, the highest filled level lies over the conduction edge or within 0.3 eV of it, so in a larger cell the band may take its electrons."]}], "notes": ["The search ended while the defect was still finding lower forms, so few of this one's hops were tried."]}], "note_on_the_runs": "A run of rough relaxations has up to four, with the time of all and the steps of the longest.", "run_times": ["rough r²SCAN relaxations of a search, in our DFT code, 15 runs (169 atoms): 62 to 470 s each on 8 vCPUs (AMD EPYC).", "rough r²SCAN bands, with their saddles and descents, in our DFT code, 104 runs (169 atoms): 178 to 3,662 s each on 8 vCPUs (AMD EPYC, AMD EPYC 9755, Intel Xeon).", "a rough r²SCAN saddle and its descents, in our DFT code, 4 runs (169 atoms): 335 to 1,505 s each on 4 vCPUs (Intel Xeon).", "r²SCAN saddle search and single point, in our DFT code, 6 runs (169 atoms): 277 to 475 s each on 8 vCPUs (AMD EPYC, AMD EPYC 9755, Intel Xeon).", "single points in HSE06, DD-PBE0, HISS, with the search for lower states, in our DFT code, 4 runs (169 atoms): 39 to 93 s each on one H100.", "HSE06 saddle search and single point, in our DFT code, 2 runs (169 atoms): 29 to 31 s each on one H100.", "r²SCAN relaxation and single point, in our DFT code, 5 runs (169 atoms): 233 to 303 s each on 8 vCPUs (AMD EPYC, AMD EPYC 9755).", "HSE06 relaxation and single point, in our DFT code, 2 runs (169 atoms): 22 to 24 s each on one H100.", "the whole cell's rough r²SCAN force constants, by finite differences, in our DFT code, 4 runs (169 atoms): 158 to 191 s each on one H200.", "the whole cell's rough r²SCAN force constants, by finite differences, in our DFT code, 3 runs (169 atoms): 169 to 172 s each on one H100.", "single points in HSE06, DD-PBE0, HISS, with the search for lower states, in our DFT code, 6 runs (169 atoms): 38 to 58 s each on one H200.", "HSE06 saddle search and single point, in our DFT code, 3 runs (169 atoms): 27 to 34 s each on one H200.", "HSE06 relaxation and single point, in our DFT code, 3 runs (169 atoms): 22 to 37 s each on one H200.", "single point with r²SCAN, then the RPA, in our DFT code, 2 runs (169 atoms): 81 to 89 s each on one H200.", "single point with r²SCAN, then the RPA, in our DFT code, 2 runs (169 atoms): 89 to 90 s each on one H100.", "rough r²SCAN relaxations of a search, in our DFT code, 6 runs (169 atoms): 444 to 1,842 s each on 4 vCPUs (AMD EPYC, Intel Xeon)."]}